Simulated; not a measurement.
{"formula": "Os3Sn7", "space_group": "Im-3m", "property": "orbital make-up of the electronic states", "method": {"name": "r²SCAN, with Löwdin's projections of the states", "program": "our DFT code", "known_error": "In our tests on 61 crystals, our DFT code and VASP agreed within 0.05 eV on a centre and 1 point on a share nine times in ten, but another choice of orbitals often changes a share by 10 to 60% of itself, and typically moves a centre by 0.1 eV, or by 0.3 for an early metal's d and 0.7 for a metal's p."}, "notes": ["Our DFT code projects the states on free atoms' orbitals, made orthogonal by Löwdin's method, and our own script averages over energy, so counts and shares are approximate.", "A shell's centre is the mean energy of the middle 80% of its filled states, over all its element's atoms, and its marks are the means around their 10% and 90% points. Its count includes its share of the bonds, so a formally empty shell has one too.", "Energies are from the Fermi level, and states are counted down to −12 eV, or −17 for Sn 5s and Sn 5p. A shell may have gaps between its marks, so its centre is a mean and needn't be a level. Weight in a distant band can pull a mark far out, and the centre too.", "Densities of states are of both spins, and are converged to about 5%, except beside narrow peaks and in dips. Those at the Fermi level are averaged over about 0.1 eV, so beside a steep edge they take in its tail.", "The rest of the states lies in shells that aren't named, such as most elements' outer s, or in no orbital, as between the atoms. Most metals' empty p shells aren't projected on, so their neighbours' counts and shares take in part of that weight.", "These states are calculated without spin–orbit coupling, which would split Os 5d and Sn 5p.", "The remaining notes are on the crystal's structure and ground state.", "The measured crystal that matches it was made under high pressure, and may be only metastable at normal pressure.", "r²SCAN puts grey tin, the reference for Sn, about 0.1 eV per atom too far below white tin, the metal (against the real difference in Mehl et al., arXiv:2010.07168). So a metal's formation energy can be about 0.1 eV too high for each Sn atom, as our fit to measured intermetallics also finds, with a wide scatter. That changes its energy above the hull only where elemental Sn is a competing phase."], "structure": {"cell": {"a": 9.43}, "sites": [["Os", "12e", 0.3439, 0, 0], ["Sn", "12d", 0.25, 0, 0.5], ["Sn", "16f", 0.1605, 0.1605, 0.1605]], "relaxed_in": "r²SCAN", "starting_structure": "a measured one from the Crystallography Open Database"}, "values": {"filled_shells": {"Os 5d": {"electrons_per_atom": 7.3, "centre_eV": -2.11, "lower_mark_eV": -4.9, "upper_mark_eV": -0.5}, "Sn 5s": {"electrons_per_atom": 1.4, "centre_eV": -7.2, "lower_mark_eV": -10.1, "upper_mark_eV": -2.4}, "Sn 5p": {"electrons_per_atom": 2.5, "centre_eV": -3.38, "lower_mark_eV": -8.2, "upper_mark_eV": -0.6}}, "states_at_the_fermi_level_per_eV_per_atom": 0.56, "mean_states_per_eV_per_atom_in_ranges_from_the_fermi_level": {"−1.5 to 0 eV": 0.87, "−0.3 to 0 eV": 0.76, "0 to 0.3 eV": 0.27, "0 to 1.5 eV": 0.2}, "shares_at_the_fermi_level_percent": {"Sn 5p": 46, "Os 5d": 39, "Sn 5s": 10, "the rest": 4}, "states_at_the_fermi_level_per_eV_per_atom_of_its_element": {"Os 5d": 0.74, "Sn 5s": 0.079, "Sn 5p": 0.37}}, "ground_state": {"method": "r²SCAN", "program": "our DFT code", "energy_above_hull_meV_per_atom": 52, "magnetic_order": "none"}, "notes_on_the_results": {"notes": ["Within 1.5 eV of the Fermi level the density of states, per eV and atom and averaged over about 0.1 eV, is highest (1.25) at −1.15 eV. It stays above half of that from −1.38 to −0.03 eV. Unaveraged, it is under 0.002, as in a gap or a very light band, from about +1.10 to +1.55 eV."]}, "run_times": {"this_property": ["Our DFT code, r²SCAN single point with density of states (20 atoms, 6×6×6 k-mesh, 10×10×10 k-mesh for the density of states): 31 s on 16 vCPUs (AMD EPYC)."]}}